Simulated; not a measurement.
{"formula": "AgCo2F12", "space_group": "P-1", "property": "refractive index and optical absorption", "method": {"name": "r²SCAN+U+rVV10 by independent particles, moved to HSE06's gap, without excitons, local fields, phonons or spin–orbit coupling", "program": "dft", "known_error": "We have no test on magnets, and in our tests on 54 other crystals with direct gaps over 1.2 eV, it missed the refractive index measured below the gap by 3% on average."}, "notes": ["The onsets share the error of HSE06's gap. In our tests on 44 magnetic insulators of 3d metals, HSE06 missed the measured gap, mostly an edge of absorption, by 0.7 eV on average, and was usually too wide.", "Coordinates of k are in the reciprocal axes of the conventional cell.", "The remaining notes are on the crystal's structure and ground state.", "r²SCAN+U+rVV10 can choose the wrong magnetic order, or give one to a crystal that really has none."], "caution": "Some of these results are doubtful; see the notes after them.", "structure": {"cell": {"a": 4.77, "b": 5.219, "c": 8.527, "alpha": 75.63, "beta": 89.27, "gamma": 62.56}, "sites": [["Ag", "1a", 0, 0, 0], ["Co", "2i", 0.2184, 0.5237, 0.7142], ["F", "2i", 0.1845, 0.2503, 0.2796], ["F", "2i", 0.1989, 0.2536, 0.9435], ["F", "2i", 0.1975, 0.261, 0.6302], ["F", "2i", 0.28, 0.741, 0.8748], ["F", "2i", 0.2974, 0.7469, 0.5526], ["F", "2i", 0.3514, 0.7173, 0.2037]], "relaxed_in": "r²SCAN+U+rVV10 (U = 2.3 eV on Co)", "starting_structure": "a guess, made by putting other elements into another crystal's structure, and relaxing or resizing it with learned potentials"}, "values": {"refractive_index_at_long_wavelengths": 2.34, "electronic_permittivity": 5.53, "refractive_index_at_589_nm": 3.37, "refractive_index_at_589_nm_by_polarisation": {"nearly perpendicular to the bc plane": 4.27, "at 26° from b": 2.72, "at 12° from c": 3.03}, "birefringence_at_long_wavelengths": 0.459, "birefringence_at_589_nm": 1.559, "abbe_number": null, "onset_of_direct_absorption_at_1_per_μm_eV": 1.95, "onset_above_band_gap_eV": 0.11, "onset_of_direct_absorption_at_10_per_μm_eV": 1.99, "direct_absorption_at_589_nm_per_μm": 33, "efficiency_of_an_ideal_solar_cell_0.5_μm_thick_by_direct_absorption_percent": 22.2}, "ground_state": {"method": "r²SCAN+U+rVV10", "program": "dft", "energy_above_hull_meV_per_atom": 49, "magnetic_order": "ferrimagnetic", "kind_of_order_is_decided_in_this_method": false}, "notes_on_the_results": {"notes": ["Every transition is moved up by 1.02 eV, which makes the least direct gap 1.95 eV, as in HSE06. The band gap in HSE06 is 1.84 eV, and without a phonon or the flip of a spin nothing is absorbed between the two.", "The transition across r²SCAN+U+rVV10's least direct gap, at the zone-boundary point k = (0.5, 0, −0.5), is weak: its Kane energy 2|p|²/m is 0.43 eV, as a mean over polarisations. No transition at that point up to 3.0 eV higher has a mean Kane energy of 1 eV. But absorption is strong just above that gap, so the transition across the least direct gap doesn't describe the edge.", "The polarisations' onsets lie close together: their spread, from where one reaches 1 per μm to where all do, is 0.08 eV.", "Up to 9 eV, the mean ε₂, smoothed by 0.1 eV, has peaks of 9.5 at 2.1 eV, 7.5 at 3.4 eV, 3.4 at 6.1 eV and 2.2 at 7.5 eV.", "Light of 589 nm lies above the direct gap, so the index there is the real part of a complex one, which we haven't tested and which can change fast with the wavelength. The mean index doesn't rise from 656 nm to 486, where it is 3.22 and 2.16, so it has no Abbe number.", "The mean indices, the absorption, its onsets and the efficiency are from n and k averaged over the three principal polarisations, whose permittivities are the eigenvalues of the complex tensor. The electronic permittivity is the mean of those eigenvalues in the static limit, and so needn't be the mean index squared. At 589 nm the three polarisations have indices of 2.56, 2.68 and 4.87, and coefficients 4πk/λ of 3.6, 3.2 and 92 per μm. The principal polarisations aren't all linear here, so their indices differ from those of linear ones, which give the birefringence. Where the polarisations differ much, a real film or powder can be far from their mean, depending on its grains' size and orientation.", "Sunlight (AM1.5G) offers 18.4 mA/cm² above the band gap of 1.84 eV, of which a film 500 nm thick on a mirror, with no reflection at its front, absorbs 15.7 by direct transitions. With only the radiative loss of a perfect absorber with that gap, a film's efficiency would be 22.2%. That is as uncertain as the absorption near the edge.", "The shift exceeds the gap that it corrects, so the strength of the absorption near the edge is uncertain. Where that absorption is strong, the index is uncertain too, even at long wavelengths. In a magnet one shift for all transitions is crude, and those within an ion's own shell, which colour many such crystals, are missing. Local fields would lower the index and the absorption most for light polarised perpendicular to its layers. In our tests on four layered semiconductors, that index less the one within the layers was 0.2 to 0.6 too high, so a large birefringence may be half the real one, and a small one many times too small or of the wrong sign.", "The remaining notes are on the crystal's structure and ground state.", "The magnetic order is undecided, since the lowest states are too close to rank with confidence.", "The gap depends on the order: in r²SCAN+U+rVV10 and on the same k-points, another state, with opposed spins and no net moment, has a gap that is 0.07 eV wider.", "The crystal has moments on Ag, which has no U, and in our tests on such compounds the gap in r²SCAN+U+rVV10 was typically a third of HSE06's."]}, "run_times": {"this_property": ["HSE06 single point with band energies (15 atoms, 48 k-points, bands at 7 k-points, spin-polarised): 45 s on 16 vCPUs (AMD EPYC).", "r²SCAN+U+rVV10 single point with independent-particle optics (15 atoms, 224 k-points, 125 bands, k·p interpolation between the k-points, spin-polarised): 69 s on 16 vCPUs (AMD EPYC).", "r²SCAN+U+rVV10 single point with independent-particle optics (15 atoms, 224 k-points, 1 k-point for the optics, 30 empty bands, spin-polarised): 60 s on 16 vCPUs (AMD EPYC).", "Together these used 46 vCPU-minutes."]}}